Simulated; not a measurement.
{"formula": "TiNb3O6", "space_group": "R-3", "property": "infrared spectrum", "method": {"name": "r²SCAN+U (U = 1.4 eV on Ti), from the harmonic vibrations at Γ and the Born charges", "program": "dft", "known_error": "In our tests of r²SCAN on 200 measured infrared and Raman lines of 41 crystals, half of the frequencies were within 1.6% and nine in ten within 7%, soft ones worst, but no intensity was compared with a measurement."}, "notes": ["By symmetry, the optical modes are 10Ag + 10Eg, seen in Raman spectra alone; and 9Au + 9Eu, seen in infrared spectra alone.", "The lines are at their harmonic, transverse frequencies. Stability away from Γ wasn't calculated. Only some are described one by one, mostly the strongest. Intensities are areas, averaged over directions and for a mole of the formula as it's written. A relative one has the largest as 100, and is null where symmetry forbids the line. Brackets give the direction of the field that is absorbed. Only the main shares of the kinetic energy are given. A line with no motion named may still stretch bonds.", "The remaining notes are on the crystal's structure and ground state.", "In our tests on oxides, the gap in r²SCAN with a U missed measured ones by 0.5 eV on average, and was about as often too wide as too narrow."], "values": {"infrared_active_lines": 18, "strongest_line_cm-1": 622, "its_intensity_km_per_mol": 5608, "total_intensity_km_per_mol": 15581, "highest_polar_longitudinal_frequency_cm-1": 752, "lines": [{"frequency_cm-1": 142, "symmetry": "Ag", "relative_intensity": null, "raman_active": true, "kinetic_energy": "Nb 68%, O 32%"}, {"frequency_cm-1": 188, "symmetry": "Eu (⊥ c)", "relative_intensity": 14, "raman_active": false, "kinetic_energy": "Nb 58%, Ti 27%"}, {"frequency_cm-1": 277, "symmetry": "Eu (⊥ c)", "relative_intensity": 17, "raman_active": false, "kinetic_energy": "Nb 57%, O 23%, Ti 21%"}, {"frequency_cm-1": 421, "symmetry": "Au (∥ c)", "relative_intensity": 21, "raman_active": false, "kinetic_energy": "O 87%", "motion": "stretches Ti–O"}, {"frequency_cm-1": 435, "symmetry": "Eu (⊥ c)", "relative_intensity": 12, "raman_active": false, "kinetic_energy": "O 76%"}, {"frequency_cm-1": 451, "symmetry": "Eu (⊥ c)", "relative_intensity": 12, "raman_active": false, "kinetic_energy": "O 90%"}, {"frequency_cm-1": 560, "symmetry": "Eu (⊥ c)", "relative_intensity": 33, "raman_active": false, "kinetic_energy": "O 96%"}, {"frequency_cm-1": 585, "symmetry": "Au (∥ c)", "relative_intensity": 33, "raman_active": false, "kinetic_energy": "O 96%"}, {"frequency_cm-1": 622, "symmetry": "Eu (⊥ c)", "relative_intensity": 100, "raman_active": false, "kinetic_energy": "O 93%", "motion": "stretches Ti–O"}, {"frequency_cm-1": 735, "symmetry": "Ag", "relative_intensity": null, "raman_active": true, "kinetic_energy": "O 98%", "motion": "stretches Ti–O"}], "all_absorbing_lines_cm-1": [188, 203, 252, 260, 277, 280, 318, 339, 347, 373, 421, 435, 451, 466, 560, 585, 622, 718], "their_relative_intensities": [14, 2, 4, 1, 17, 1, 2, 4, 12, 5, 21, 12, 12, 4, 33, 33, 100, 1]}, "structure": {"cell": {"a": 7.933, "c": 14.421}, "sites": [["Ti", "6c", 0, 0, 0.2266], ["Nb", "18f", 0.0215, 0.2169, 0.4223], ["O", "18f", 0.0271, 0.2063, 0.6732], ["O", "18f", 0.0768, 0.2377, 0.1666]], "relaxed_in": "r²SCAN+U (U = 1.4 eV on Ti)", "starting_structure": "a calculated one from the Materials Project"}, "ground_state": {"method": "r²SCAN+U", "program": "dft", "energy_above_hull_meV_per_atom": 0, "magnetic_order": "none"}, "notes_on_the_results": {"notes": ["The Born charges, as means over directions and each element's atoms, are 6.80 for Ti, 3.05 for Nb and −2.66 for O."]}, "run_times": {"this_property": ["r²SCAN+U DFPT Γ-point phonons, permittivity and Born charges with their ground state (20 atoms, 80 k-points, 6×6×6 k-mesh for the field's response in a reduced basis): 9.7 min on 16 vCPUs (AMD EPYC)."]}}